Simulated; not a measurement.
{"formula": "Mg10FeO11", "space_group": "P-1", "property": "orbital make-up of the electronic states", "method": {"name": "r²SCAN+U (U = 2.5 eV on Fe), with Löwdin's projections of the states", "program": "our DFT code", "known_error": "In our tests on eleven compounds of Cr to Ni, VASP's U, which acts on other orbitals than our DFT code's, gave the d states 1 to 9 points more of the valence edge, in one made the lowest empty state another band's, and moved the d states' centre up by up to 0.4 eV and the anion's p down by up to 0.6 in the five where those were compared, while another choice of orbitals often changes a share by 10 to 60% of itself."}, "notes": ["Our DFT code projects the states on free atoms' orbitals, made orthogonal by Löwdin's method, and our own script averages over energy, so counts and shares are approximate.", "A shell's centre is the mean energy of the middle 80% of its filled states, over all its element's atoms, and its marks are the means around their 10% and 90% points. Its count includes its share of the bonds, so a formally empty shell has one too.", "What a shell has below the lowest energy that is counted, as in the 2s bands of N, O and F, is left out, so its count can be short.", "Energies are from the valence-band top, and states are counted down to −12 eV. A shell may have gaps between its marks, so its centre is a mean and needn't be a level. Weight in a distant band can pull a mark far out, and the centre too.", "The U lowers the filled states of the shell that it acts on and raises the empty ones, so these figures depend on its size.", "The shares of the highest filled and the lowest empty state are means over any states that are degenerate with them. Those within 0.3 eV can differ, since a flatter band nearby can outweigh that state.", "The rest of the states lies in shells that aren't named, such as most elements' outer s, or in no orbital, as between the atoms. Most metals' empty p shells aren't projected on, so their neighbours' counts and shares take in part of that weight.", "The remaining notes are on the crystal's structure and ground state.", "In our tests on oxides, the gap in r²SCAN with a U missed measured ones by 0.5 eV on average, and was about as often too wide as too narrow.", "r²SCAN+U can choose the wrong magnetic order, or give one to a crystal that really has none."], "caution": "The crystal's structure or ground state is in some doubt; see the notes after the results.", "values": {"filled_shells": {"Fe 3d": {"electrons_per_atom": 6.2, "centre_eV": -3.42, "lower_mark_eV": -6.2, "upper_mark_eV": -0.3}, "O 2p": {"electrons_per_atom": 5.5, "centre_eV": -3.87, "lower_mark_eV": -5.9, "upper_mark_eV": -2.5}}, "shares_within_0.3_eV_of_the_valence_band_top_percent": {"Fe 3d": 86, "O 2p": 12, "the rest": 1}, "shares_within_0.3_eV_of_the_conduction_band_bottom_percent": {"Fe 3d": 92, "O 2p": 4, "the rest": 3}, "shares_of_the_highest_filled_state_percent": {"Fe 3d": 86, "O 2p": 13, "the rest": 1}, "shares_of_the_lowest_empty_state_percent": {"Fe 3d": 91, "O 2p": 4, "the rest": 5}, "other_spins_edge_below_the_valence_band_top_eV": 0.9, "other_spins_edge_above_the_conduction_band_bottom_eV": 0.1, "top_and_bottom_have_opposite_spins": false}, "structure": {"cell": {"a": 5.175, "b": 6.688, "c": 6.64, "alpha": 107.59, "beta": 104.72, "gamma": 97.42}, "sites": [["Mg", "2i", 0.0914, 0.8166, 0.3627], ["Mg", "2i", 0.1795, 0.6337, 0.7274], ["Mg", "2i", 0.2732, 0.4517, 0.0903], ["Mg", "2i", 0.3663, 0.2734, 0.4557], ["Mg", "2i", 0.4576, 0.0916, 0.8194], ["Fe", "1a", 0, 0, 0], ["O", "1f", 0.5, 0, 0.5], ["O", "2i", 0.0439, 0.9091, 0.6811], ["O", "2i", 0.1398, 0.7204, 0.0474], ["O", "2i", 0.2268, 0.544, 0.4089], ["O", "2i", 0.3167, 0.3613, 0.7717], ["O", "2i", 0.4219, 0.1867, 0.1406]], "relaxed_in": "r²SCAN+U (U = 2.5 eV on Fe)", "starting_structure": "a calculated one from the Alexandria database"}, "ground_state": {"method": "r²SCAN+U", "program": "our DFT code", "energy_above_hull_meV_per_atom": 6, "magnetic_order": "ferromagnetic", "kind_of_order_is_decided_in_this_method": false}, "notes_on_the_results": {"notes": ["The remaining notes are on the crystal's structure and ground state.", "The lowest calculated mixture of competing phases rests on the fitted energy of Fe, with which that metal's compounds are usually off by 0.1 eV for each of its atoms, and seldom by over 0.3. Alloys and other metal-rich compounds of Fe are left out in r²SCAN+U, and one of them might lower the mixture.", "The magnetic order is undecided, since the lowest states are too close to rank with confidence.", "The electrons with a U may settle in several states, and this is the lowest that a search found in this cell."]}, "run_times": {"this_property": ["Our DFT code, r²SCAN+U single point with density of states (22 atoms, 80 k-points, 972-point k-mesh for the density of states, spin-polarised): 1.9 min on 16 vCPUs (AMD EPYC)."]}}